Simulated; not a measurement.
{"material": "amorphous SiO₂/largely crystalline HfO₂ with an oxide layer of Ra, at 3.6×10¹⁴ cations/cm²", "family": "thinner and thicker dipole layers between amorphous silica and largely crystalline hafnia", "design": {"dopant": "Ra", "codopant": null, "share": 50, "cations": 4}, "added_cations_1e14_per_cm2": {"Ra": 3.63}, "method": "Learned potentials made this structure. NEP89 quenched the two films, and PET-MAD relaxed them, and then, with every mass set to 25 u, melted the middle of the stack at 5000 K, held it at 3200 K for 4.5 ps, cooled it to 1400 K in 9 ps and then to 100 K, and relaxed it. r²SCAN at 500 eV (PAW, Γ point, dipole correction) then relaxed it for up to 12 steps, towards 0.12 eV/Å. Atoms tagged 0 stayed where the potentials put them, and those tagged 2 moved as one body. The undoped stacks' and crystalline oxides' values were calculated beforehand in the DFT code, with the same PAW files. A threshold shift is the vacuum step of a blank, which is the same stack with a layer of HfO₂, less this stack's. The blank's layer has as many cations as this one. What HSE06 adds to the blank is taken from a blank with eight. No cell was tested for whether bonds still join the silica to the hafnia.", "check_against_measurements": "At this dose the method failed its check. With La, Al and Y, mean shifts from the blank were 0.165 V off, where predicting no shift gives 0.166, though the three came out in the measured order. From the stack with no layer, which wasn't the check's zero, they were 0.05 V off. The measured values were interpolated or scaled from other doses, and the other elements and quantities are unchecked at this one. No measured shift was compared for Ra.", "limits": "There is no silicon channel, gate metal or fixed charge, and the layer was put at the interface by hand. The potentials have no explicit long-range electrostatics. PET-MAD's energies favour large dipoles more than r²SCAN's do, so it probably exaggerates differences between layers. The slab's free faces can set its gap. The melt's height is fixed by an assumed volume for each oxide, which the added thickness mostly repeats.", "note": "This is one small glass. Its step scatters from glass to glass by 0.6 to 1.2 V, depending on the layer, so only the mean of many is a prediction. A state's shares are as the DFT code divides it among the atoms, and another division would give other shares.", "zero_of_the_shifts": "The blank only adds HfO₂ to HfO₂, which should shift nothing, yet its vacuum step lies 0.21 ± 0.05 V from that of the stack with no layer, for an unknown cause. So the zero of these shifts is unsure by about that much, and those from the blank were mostly more negative than the measured ones.", "threshold_shift_of_all_cells_V": {"mean": -0.875, "standard_error": 0.082, "cells": 128, "mean_from_the_stack_with_no_layer": -0.662}, "r2SCAN": {"vacuum_step_hafnia_less_silica_eV": 1.48, "slab_gap_eV": 2.464, "highest_filled_state_shares": {"O": 0.95, "Si": 0.0, "Hf": 0.04, "Ra": 0.01}, "lowest_empty_state_shares": {"O": 0.64, "Si": 0.35, "Hf": 0.0, "Ra": 0.01}, "threshold_shift_V": -2.173, "largest_force_left_eV_per_angstrom": 0.116, "dopants": {"Ra": {"effective_coordination_number": 5.03, "oxygen_bond_angstrom": 2.678, "share_of_its_oxygens_on_Si": 0.29, "share_of_its_oxygens_on_Hf": 0.76}}, "Si_O_Si_bridges": 47, "oxygens_on_one_Si": 2, "O_O_bonds": 0}, "structure_from_the_learned_potentials": {"cell_angstrom": [10.5, 10.5, 28.0], "elements": "O Si O O Si O O O O O O O Si Si O O Si Si O O Si O O O O O O Si Si O Si Si O Si Si Si O Si O O O Si Si O O O O O Si Si O O Si Si O O O O O O Si O O O O Si O O O O Si O O O O Hf O O Hf O O O O O O O Hf O O O O O O Hf O O O O Hf O O O Hf Hf O O Hf Hf O O O O O O O O Hf O Hf O Hf Hf O Hf O Hf O Hf O Hf Hf O Hf O O Hf O Hf Hf O O Hf O Hf Ra Ra O O O O Ra Ra", "tags": "11101010001001110000010010011111101100010101111100010010000101001011001012222211221111222121212211221211112221111112122212222121211121212221121111111111", "positions_angstrom": [[2.282, 8.219, 10.224], [1.917, 9.222, 11.441], [10.23, 1.766, 10.771], [10.174, 3.996, 5.068], [6.069, 1.765, 11.628], [6.128, 1.006, 5.546], [5.716, 1.736, 10.049], [4.032, 7.667, 8.169], [0.287, 7.834, 7.384], [8.171, 8.088, 7.734], [5.391, 0.377, 12.224], [9.475, 1.37, 5.46], [5.433, 10.312, 6.44], [2.101, 3.978, 8.915], [9.826, 8.44, 9.723], [8.865, 10.087, 11.473], [9.619, 8.668, 8.134], [2.504, 10.096, 6.702], [2.319, 4.42, 5.447], [2.261, 8.677, 5.9], [0.765, 8.012, 5.84], [6.892, 6.924, 9.844], [1.303, 0.606, 6.329], [10.314, 9.224, 5.229], [8.431, 7.531, 11.858], [5.412, 8.695, 6.123], [7.575, 3.194, 5.37], [2.295, 4.551, 11.735], [4.794, 9.448, 11.678], [2.662, 4.832, 10.16], [6.858, 7.062, 11.454], [8.791, 1.054, 10.778], [0.348, 4.149, 9.35], [4.936, 7.294, 6.865], [5.28, 4.606, 12.952], [1.379, 1.857, 10.702], [6.409, 2.52, 7.672], [6.594, 1.3, 8.734], [6.242, 6.45, 7.312], [2.062, 2.346, 9.286], [8.523, 5.543, 8.292], [9.536, 8.63, 11.293], [10.264, 0.127, 6.113], [8.089, 1.032, 9.325], [1.94, 2.887, 11.836], [3.3, 9.181, 12.392], [5.228, 4.726, 14.543], [5.861, 8.256, 11.979], [9.132, 2.937, 5.777], [0.816, 5.0, 5.7], [6.099, 10.469, 7.923], [1.804, 0.305, 11.07], [6.217, 2.586, 6.047], [9.75, 4.507, 8.166], [1.255, 5.408, 12.514], [9.269, 3.171, 7.381], [0.504, 5.069, 7.298], [4.152, 6.164, 5.989], [0.719, 6.55, 5.136], [4.522, 9.468, 10.085], [3.755, 4.588, 6.22], [3.786, 4.845, 12.408], [2.544, 9.824, 8.294], [3.454, 4.271, 7.783], [0.494, 8.694, 12.073], [7.463, 6.754, 8.305], [5.663, 3.077, 12.454], [7.71, 1.776, 11.776], [3.888, 0.28, 6.3], [4.923, 3.544, 5.721], [3.38, 8.754, 9.146], [9.679, 10.195, 7.576], [1.511, 0.64, 19.117], [2.787, 2.46, 20.912], [0.062, 2.452, 21.106], [4.191, 7.702, 21.402], [2.82, 0.703, 22.863], [8.071, 0.704, 22.863], [10.251, 4.2, 17.33], [6.206, 2.399, 17.05], [0.055, 5.949, 21.111], [8.065, 4.203, 22.877], [10.376, 4.273, 15.371], [9.153, 4.229, 19.223], [6.721, 6.451, 16.865], [4.046, 7.731, 19.252], [9.438, 4.199, 21.402], [2.815, 4.201, 22.872], [0.381, 0.697, 22.921], [1.284, 9.588, 17.227], [2.779, 5.946, 20.915], [6.69, 4.396, 18.546], [8.029, 5.946, 20.916], [7.901, 6.078, 18.784], [8.038, 2.462, 20.916], [0.062, 9.447, 21.103], [6.69, 0.774, 19.03], [0.24, 0.979, 15.651], [1.529, 2.451, 22.494], [8.068, 7.7, 22.867], [3.966, 9.388, 17.186], [5.627, 7.706, 22.932], [5.339, 7.801, 17.615], [0.011, 0.774, 17.647], [3.559, 1.698, 16.961], [0.46, 7.444, 15.604], [4.191, 4.203, 21.401], [6.78, 2.455, 22.499], [5.308, 9.451, 21.11], [3.632, 4.114, 19.202], [9.184, 0.706, 19.279], [1.566, 7.658, 18.844], [1.025, 2.694, 17.815], [1.409, 5.324, 17.623], [4.168, 6.097, 17.154], [0.377, 7.7, 22.927], [6.018, 4.481, 16.536], [5.631, 0.703, 22.924], [9.443, 7.698, 21.399], [5.624, 4.203, 22.93], [7.881, 9.52, 18.794], [4.197, 0.705, 21.398], [2.816, 7.7, 22.869], [6.775, 5.952, 22.502], [5.312, 2.456, 21.109], [7.692, 2.56, 18.771], [5.305, 5.954, 21.116], [2.612, 9.432, 18.789], [2.786, 9.45, 20.914], [2.882, 5.968, 18.748], [0.06, 7.868, 17.491], [7.658, 4.285, 15.62], [1.528, 9.447, 22.494], [6.696, 7.758, 19.086], [8.038, 9.45, 20.914], [2.736, 2.286, 18.73], [0.374, 4.198, 22.928], [9.448, 0.699, 21.396], [6.778, 9.452, 22.496], [4.058, 0.643, 19.262], [9.223, 7.766, 19.268], [1.524, 5.947, 22.498], [6.476, 9.515, 17.163], [5.259, 0.66, 17.586], [2.366, 10.477, 15.061], [8.839, 2.21, 14.623], [6.382, 5.702, 12.244], [9.258, 9.488, 17.306], [9.021, 2.377, 17.287], [9.321, 6.111, 17.338], [2.179, 5.554, 14.974], [8.682, 6.497, 14.769]]}, "structure_after_r2SCAN": {"cell_angstrom": [10.5, 10.5, 28.0], "elements": "O Si O O Si O O O O O O O Si Si O O Si Si O O Si O O O O O O Si Si O Si Si O Si Si Si O Si O O O Si Si O O O O O Si Si O O Si Si O O O O O O Si O O O O Si O O O O Si O O O O Hf O O Hf O O O O O O O Hf O O O O O O Hf O O O O Hf O O O Hf Hf O O Hf Hf O O O O O O O O Hf O Hf O Hf Hf O Hf O Hf O Hf O Hf Hf O Hf O O Hf O Hf Hf O O Hf O Hf Ra Ra O O O O Ra Ra", "tags": "11101010001001110000010010011111101100010101111100010010000101001011001012222211221111222121212211221211112221111112122212222121211121212221121111111111", "positions_angstrom": [[2.302, 8.243, 10.245], [1.954, 9.234, 11.491], [10.275, 1.766, 10.741], [10.174, 3.996, 5.068], [6.14, 1.75, 11.639], [6.128, 1.006, 5.546], [5.746, 1.726, 10.056], [4.032, 7.667, 8.169], [0.287, 7.834, 7.384], [8.171, 8.088, 7.734], [5.47, 0.339, 12.2], [9.475, 1.37, 5.46], [5.433, 10.312, 6.44], [2.138, 3.975, 8.966], [9.866, 8.434, 9.695], [8.874, 10.092, 11.384], [9.619, 8.668, 8.134], [2.504, 10.096, 6.702], [2.319, 4.42, 5.447], [2.261, 8.677, 5.9], [0.765, 8.012, 5.84], [6.912, 6.969, 9.815], [1.303, 0.606, 6.329], [10.314, 9.224, 5.229], [8.47, 7.546, 11.814], [5.412, 8.695, 6.123], [7.575, 3.194, 5.37], [2.402, 4.588, 11.786], [4.843, 9.422, 11.663], [2.732, 4.824, 10.18], [6.913, 7.043, 11.438], [8.822, 1.079, 10.75], [0.369, 4.153, 9.333], [4.936, 7.294, 6.865], [5.45, 4.591, 12.94], [1.424, 1.861, 10.726], [6.409, 2.52, 7.672], [6.594, 1.3, 8.734], [6.242, 6.45, 7.312], [2.095, 2.346, 9.296], [8.523, 5.543, 8.292], [9.559, 8.647, 11.258], [10.264, 0.127, 6.113], [8.11, 1.073, 9.285], [1.956, 2.927, 11.834], [3.362, 9.178, 12.396], [5.563, 4.852, 14.494], [5.884, 8.212, 11.963], [9.132, 2.937, 5.777], [0.816, 5.0, 5.7], [6.099, 10.469, 7.923], [1.859, 0.316, 11.09], [6.217, 2.586, 6.047], [9.75, 4.507, 8.166], [1.372, 5.519, 12.478], [9.269, 3.171, 7.381], [0.504, 5.069, 7.298], [4.152, 6.164, 5.989], [0.719, 6.55, 5.136], [4.561, 9.457, 10.065], [3.755, 4.588, 6.22], [3.911, 4.805, 12.441], [2.544, 9.824, 8.294], [3.454, 4.271, 7.783], [0.5, 8.711, 12.051], [7.463, 6.754, 8.305], [5.686, 3.019, 12.482], [7.773, 1.81, 11.752], [3.888, 0.28, 6.3], [4.923, 3.544, 5.721], [3.389, 8.759, 9.165], [9.679, 10.195, 7.576], [2.568, 1.294, 18.896], [3.838, 3.117, 20.676], [1.112, 3.108, 20.871], [5.242, 8.358, 21.167], [3.87, 1.36, 22.628], [9.122, 1.36, 22.628], [11.311, 4.85, 17.197], [7.229, 3.044, 16.849], [1.106, 6.605, 20.876], [9.116, 4.859, 22.642], [11.332, 4.934, 15.256], [10.181, 4.889, 19.012], [7.723, 7.05, 16.613], [5.11, 8.374, 19.006], [10.489, 4.855, 21.167], [3.866, 4.857, 22.637], [1.432, 1.353, 22.686], [2.312, 10.262, 17.035], [3.83, 6.602, 20.679], [7.75, 5.042, 18.252], [9.08, 6.603, 20.681], [8.929, 6.724, 18.53], [9.089, 3.119, 20.681], [1.113, 10.103, 20.868], [7.729, 1.414, 18.802], [1.289, 1.668, 15.43], [2.58, 3.108, 22.259], [9.119, 8.356, 22.632], [5.013, 10.025, 16.935], [6.678, 8.363, 22.696], [6.399, 8.439, 17.372], [1.061, 1.45, 17.409], [4.598, 2.339, 16.757], [1.484, 8.221, 15.364], [5.242, 4.859, 21.166], [7.831, 3.111, 22.264], [6.359, 10.108, 20.875], [4.702, 4.772, 18.958], [10.221, 1.383, 19.04], [2.626, 8.304, 18.58], [2.067, 3.35, 17.652], [2.473, 5.977, 17.394], [5.178, 6.748, 16.872], [1.428, 8.356, 22.691], [6.899, 5.088, 16.289], [6.682, 1.359, 22.689], [10.494, 8.354, 21.164], [6.675, 4.859, 22.695], [8.93, 10.179, 18.566], [5.248, 1.361, 21.163], [3.867, 8.356, 22.634], [7.826, 6.608, 22.267], [6.363, 3.112, 20.874], [8.723, 3.202, 18.524], [6.356, 6.611, 20.88], [3.661, 10.085, 18.551], [3.837, 10.106, 20.678], [3.94, 6.622, 18.511], [1.085, 8.562, 17.254], [8.267, 4.916, 15.013], [2.579, 10.103, 22.259], [7.746, 8.401, 18.841], [9.089, 10.106, 20.679], [3.788, 2.934, 18.512], [1.425, 4.855, 22.693], [10.499, 1.355, 21.161], [7.829, 10.108, 22.261], [5.113, 1.29, 19.036], [10.267, 8.433, 19.032], [2.575, 6.603, 22.263], [7.525, 10.158, 16.931], [6.303, 1.302, 17.365], [3.418, 11.115, 14.889], [9.927, 2.975, 14.339], [6.468, 5.632, 12.08], [10.287, 10.168, 17.082], [10.036, 3.074, 17.036], [10.359, 6.763, 17.116], [3.093, 6.296, 14.809], [9.774, 6.982, 14.525]]}, "run_times": ["melt and quench of 2 cells with the learned potential PET-MAD, 64 runs (152 atoms): 1,861 to 4,522 s each on 4 vCPUs (AMD EPYC, Intel Xeon).", "r²SCAN relaxation, 128 runs (152 atoms): 225 to 1,373 s each on 16 vCPUs (AMD EPYC, Intel Xeon).", "HSE06 single point, 4 runs (152 atoms): 377 to 443 s each on 16 vCPUs (AMD EPYC)."]}